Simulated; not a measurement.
{"formula": "Ba8In2Sn", "space_group": "C2/m", "property": "plasma frequency and Fermi velocity", "method": {"name": "r²SCAN", "program": "The DFT code and BoltzTraP2 26.3.1", "known_error": "In our tests on 28 metals, its plasma frequencies missed the measured ones by 13% in the median and were mostly too high, most of all in the magnets Fe and FeSn, at 1.7 and 2.6 times the measured."}, "notes": ["BoltzTraP2 interpolated the bands from 2342 irreducible k-points. The sums over the Fermi surface are at 300 K, without spin–orbit coupling. The plasma frequency is Drude's, unscreened. All electrons are taken to have one mean free path λ, which isn't calculated. Correlations that make electrons heavier are left out.", "These are the figures of the magnetic order that is given, and can change much with that order."], "caution": "The crystal's structure or ground state is in some doubt; see the notes after the results.", "values": {"plasma_frequency_eV": 1.01, "rms_fermi_velocity_1e5_m_per_s": 2.26, "resistivity_times_mean_free_path_1e-16_ohm_m2": 120, "lowest_plasma_frequency_eV": 0.9, "highest_plasma_frequency_eV": 1.12, "resistivity_times_mean_free_path_along_best_axis_1e-16_ohm_m2": 104, "resistivity_times_mean_free_path_along_worst_axis_1e-16_ohm_m2": 144, "spin_polarisation_of_current_percent": 97}, "structure": {"cell": {"a": 21.286, "b": 6.047, "c": 8.53, "beta": 109.86}, "sites": [["Ba", "4i", 0.099, 0, 0.4369], ["Ba", "4i", 0.165, 0, 0.9513], ["Ba", "4i", 0.2975, 0, 0.7005], ["Ba", "4i", 0.4735, 0, 0.2137], ["In", "4i", 0.3178, 0, 0.3062], ["Sn", "2a", 0, 0, 0]], "relaxed_in": "r²SCAN", "starting_structure": "a calculated one from the Alexandria database"}, "ground_state": {"method": "r²SCAN", "program": "dft", "energy_above_hull_meV_per_atom": 23, "magnetic_order": "ferromagnetic", "kind_of_order_is_decided_in_this_method": false}, "notes_on_the_results": {"notes": ["The plasma frequency is 1.12 eV at 5° from the normal to the bc plane, 1.00 at 5° from c and 0.90 along b, with a root mean square of 1.01.", "The resistivity times λ is 104 × 10⁻¹⁶ Ω m² at 18° from [101], 118 at 22° from c and 144 along b, with a harmonic mean of 120.", "The mean plasma frequency is 1.00 eV for the majority spin and 0.12 eV for the minority spin, which add in squares. In these sums the two spins have 0.35 and 0.01 states per eV and atom, with root-mean-square velocities of 2.27 and 1.54 × 10⁵ m/s. With one relaxation time, the current's spin polarisation is 97%, in favour of the majority spin.", "The remaining notes are on the crystal's structure and ground state.", "DFT often gives a metal weak moments that the real one lacks, so this one's may not be real."]}, "run_times": {"this_property": ["r²SCAN single point with band energies, 11 runs (11 atoms, 200 k-points, spin-polarised): from 45 s (bands at 50 k-points) to 2.1 min (bands at 780 k-points) on 16 vCPUs (AMD EPYC), summing to 17 min.", "BoltzTraP2, band interpolation and Boltzmann transport, 5 runs (11 atoms): from 3 s (14 bands, 50 irreducible k-points) to 24 s (15 bands, 2,342 irreducible k-points) on 4 vCPUs (AMD EPYC), summing to 41 s.", "Together these used 4.5 vCPU-hours."]}}